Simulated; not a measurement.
{"formula": "SrNH", "space_group": "Pnma", "property": "point defect", "of": {"defect": "N vacancy"}, "method": {"name": "DD-RSH-CAM supercell at one k-point, with the atoms held where r²SCAN left them after a search in PBEsol, and corrected for its size", "program": "VASP 6.6.1, with our DFT code for the band gap and the permittivities, and pydefect 0.10.1 for the correction", "known_error": "Seven anion vacancies' levels were 0.2 eV from measured ones on average."}, "notes": ["Charges from +3 to +1 were calculated, in a supercell of 72 atoms whose images lie 10.2 Å apart. There, at one mean-value k-point, away from Γ, VASP relaxed four defect structures with PBEsol, and then, with r²SCAN, the best at each charge that the defect held. A relaxation stops, often at its first step in the second functional, once it is predicted to gain under 4 meV more in the first or 8 meV in the second, and that gain is counted. One that runs out of steps may have up to 50 meV left. The size correction (after Kumagai and Oba) uses a static permittivity of 18 to 45 by axis.", "The remaining notes are on the crystal's structure and ground state.", "The gap in r²SCAN is typically 20 to 30% too narrow, by our tests."], "caution": "Some of these results are doubtful; see the notes after them.", "values": {"host_band_gap_eV": 4.11, "stable_charges": [1, 0], "further_charges_may_be_stable": true, "transition_levels": [{"charges": "+1/0", "above_valence_band_eV": null, "below_conduction_band_eV": null}]}, "structure": {"cell": {"a": 7.535, "b": 3.945, "c": 5.6}, "sites": [["Sr", "4c", 0.1472, 0.25, 0.1918], ["N", "4c", 0.1156, 0.25, 0.7371], ["H", "4c", 0.018, 0.25, 0.6084]], "relaxed_in": "r²SCAN", "starting_structure": "a calculated one from the Materials Project"}, "ground_state": {"method": "r²SCAN", "program": "our DFT code", "energy_above_hull_meV_per_atom": 0, "magnetic_order": "none"}, "notes_on_the_results": {"notes": ["VASP then ran DD-RSH-CAM on one of the defect's structures and on the perfect cell, with the atoms held. Those are the states that were stable in r²SCAN or might become so, and the hybrid hasn't tested any other charge. The valence-band top is the perfect cell's highest level, moved by r²SCAN's step from its k-point to the true top, and the gap of 4.1 eV is DD-RSH-CAM's by our DFT code. DD-RSH-CAM's share of exact exchange falls from 100% at short range to 23% at long range, which is the inverse of the crystal's electronic permittivity, and is half way between at 0.4 Å.", "As the Fermi level rises through the gap, the defect's charge goes from +1 to 0. (+1/0) isn't settled: at a charge of 0, the search for a trapped electron found only one that has at most a quarter of its orbital on any one atom, and whose depth this method can't give. It isn't known whether the defect can turn negative.", "Counting from the valence-band top, the study from r²SCAN's energies, in HSE06's gap of 3.2 eV, has (+1/0) not settled.", "At a charge of +1, one H atom nearby moves 1.1 Å, into the empty site, and then has 6 Sr at 2.75 to 3.04 Å and 3 H at 2.98 to 3.09 Å.", "At a charge of +1 it has in effect become H on N's site beside a vacancy of H. No barrier to that change was calculated, so a plain vacancy may persist, with other levels. Only the nearest neighbours are listed, so longer bonds may be left out.", "The remaining notes are on the crystal's structure and ground state.", "Learned potentials relaxed some other structures of this formula and put them higher, and DFT didn't calculate them, so one may still be lower."]}, "run_times": {"this_property": ["Our DFT code, r²SCAN DFPT permittivity and Born charges with their ground state (12 atoms, 96 k-points, further k-points of its own for the field's response): 41 s on 4 vCPUs (AMD EPYC).", "Our DFT code, RPA@r²SCAN dielectric matrix at one q-point with its ground state (12 atoms, 4 k-points, 694 empty bands, 150 eV screening cutoff): 10 s on 16 vCPUs (Intel Xeon).", "Our DFT code, DD-RSH-CAM single point (12 atoms, 64 k-points): 19 s on 16 vCPUs (AMD EPYC).", "Our DFT code, DD-RSH-CAM's screened stand-in single point with band energies (12 atoms, 64 k-points, bands at 1 k-point): 63 s on 16 vCPUs (Intel Xeon).", "Our DFT code, r²SCAN single point (12 atoms, 48 k-points): 6 s on 4 vCPUs (Intel Xeon).", "Our DFT code, HSE06 single point with band energies (12 atoms, 64 k-points, bands at 1 k-point): 32 s on 16 vCPUs (AMD EPYC).", "Our DFT code, r²SCAN single point with band energies (12 atoms, 108 k-points, bands at 4 k-points): 8 s on 4 vCPUs (Intel Xeon).", "Our DFT code, r²SCAN DFPT Γ-point phonons, permittivity and Born charges with their ground state (12 atoms, 96 k-points, further k-points of its own for the field's response): 24 s on 16 vCPUs (AMD EPYC).", "pydefect, finite-size charge corrections, 9 runs: 2 to 5 s each on 4 vCPUs, summing to 24 s.", "Its runs, timed or not, include those on the perfect crystal, and the semilocal search for the defect's structures."]}}